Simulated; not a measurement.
{"formula": "Ti6CuC4", "space_group": "Cmcm", "property": "orbital make-up of the electronic states", "method": {"name": "r²SCAN, with Löwdin's projections of the states", "program": "our DFT code", "known_error": "In our tests on 61 crystals, our DFT code and VASP agreed within 0.05 eV on a centre and 1 point on a share nine times in ten, but another choice of orbitals often changes a share by 10 to 60% of itself, and typically moves a centre by 0.1 eV, or by 0.3 for an early metal's d and 0.7 for a metal's p."}, "notes": ["Our DFT code projects the states on free atoms' orbitals, made orthogonal by Löwdin's method, and our own script averages over energy, so counts and shares are approximate.", "A shell's centre is the mean energy of the middle 80% of its filled states, over all its element's atoms, and its marks are the means around their 10% and 90% points. Its count includes its share of the bonds, so a formally empty shell has one too.", "Energies are from the Fermi level, and states are counted down to −12 eV, or −17 for Ti 3d and C 2p. A shell may have gaps between its marks, so its centre is a mean and needn't be a level. Weight in a distant band can pull a mark far out, and the centre too.", "Densities of states are of both spins, and are converged to about 5%, except beside narrow peaks and in dips. Those at the Fermi level are averaged over about 0.1 eV, so beside a steep edge they take in its tail.", "The rest of the states lies in shells that aren't named, such as most elements' outer s, or in no orbital, as between the atoms. Most metals' empty p shells aren't projected on, so their neighbours' counts and shares take in part of that weight."], "structure": {"cell": {"a": 3.094, "b": 10.277, "c": 16.222}, "sites": [["Ti", "4a", 0, 0, 0], ["Ti", "4c", 0, 0.1527, 0.25], ["Ti", "8f", 0, 0.2747, 0.5777], ["Ti", "8f", 0, 0.4633, 0.1508], ["Cu", "4c", 0, 0.8414, 0.25], ["C", "8f", 0, 0.0909, 0.1227], ["C", "8f", 0, 0.3614, 0.0403]], "relaxed_in": "r²SCAN", "starting_structure": "a calculated one from the Alexandria database"}, "values": {"filled_shells": {"Ti 3d": {"electrons_per_atom": 2.8, "centre_eV": -2.43, "lower_mark_eV": null, "upper_mark_eV": -0.4}, "Cu 3d": {"electrons_per_atom": 9.6, "centre_eV": -3.68, "lower_mark_eV": -4.2, "upper_mark_eV": -3.0}, "C 2p": {"electrons_per_atom": 3.4, "centre_eV": -3.14, "lower_mark_eV": -4.8, "upper_mark_eV": -1.8}}, "states_at_the_fermi_level_per_eV_per_atom": 0.37, "mean_states_per_eV_per_atom_in_ranges_from_the_fermi_level": {"−1.5 to 0 eV": 0.45, "−0.3 to 0 eV": 0.43, "0 to 0.3 eV": 0.38, "0 to 1.5 eV": 0.44}, "shares_at_the_fermi_level_percent": {"Ti 3d": 78, "C 2p": 7, "Cu 3d": 4, "the rest": 12}, "states_at_the_fermi_level_per_eV_per_atom_of_its_element": {"Ti 3d": 0.53, "Cu 3d": 0.15, "C 2p": 0.071}}, "ground_state": {"method": "r²SCAN", "program": "our DFT code", "energy_above_hull_meV_per_atom": 28, "magnetic_order": "none"}, "notes_on_the_results": {"notes": ["Part of Ti 3d lies far down, among the s bands, which pull its lower mark down to −6.7 eV, so that isn't given as a value.", "Within 1.5 eV of the Fermi level the density of states, per eV and atom and averaged over about 0.1 eV, is highest (0.79) at −0.65 eV. It stays above half of that from −1.13 to −0.03 eV. Within 1.5 eV of the Fermi level it is lowest (0.12) at −1.40 eV."]}, "run_times": {"this_property": ["Our DFT code, r²SCAN single point with density of states (22 atoms, 432 k-points, 1,936-point k-mesh for the density of states): 2.2 min on 16 vCPUs (Intel Xeon)."]}}